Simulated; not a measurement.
{"formula": "TaPd3", "space_group": "I4/mmm", "property": "relaxed structure and ground state", "method": {"name": "OFR2", "program": "VASP 6.6.1", "in_general": "The crystal is relaxed with density functional theory in VASP, a plane-wave PAW code, using OFR2, a meta-GGA functional that takes the density's Laplacian in place of the orbitals' kinetic energy, with spin. DFT starts from a learned potential's guess (PET-MAD or PET-OMat) where that lies near the starting structure, and from the starting structure too where the guess goes far. A few collinear magnetic orders are tried wherever a moment survives, and the relaxation keeps the starting symmetry unless such an order lowers it. All this is at 0 K, for perfectly ordered crystals, without zero-point energy, spin–orbit coupling, a Hubbard U or long-range dispersion forces. VASP gives the energies, forces and stresses, and our own optimiser moves the atoms and the cell, with the stress corrected for the finite cutoff. In our tests 14 of 17 magnets with up to four atoms gave a result, for 4 to 38 core-hours each, and most larger ones hadn't after three hours on 16 CPUs. Its stress missed its energy's slope by enough to move the volumes of elemental H, Mn and Fe by 4 to 5%, and its forces on Zr were noisy by up to 0.08 eV/Å. Two elements that it doesn't take here converged in it to energies that seem too low by over 0.1 eV per atom, and a compound could do the same.", "caveats": ["In our tests this functional took one or more elements, which it isn't run on, to energies that seem too low by over 0.1 eV per atom. A compound could do the same."]}, "structure": {"cell": {"a": 3.88, "c": 7.959}, "sites": [["Ta", "2a", 0, 0, 0], ["Pd", "2b", 0, 0, 0.5], ["Pd", "4d", 0, 0.5, 0.25]], "relaxed_in": "OFR2", "starting_structure": "a measured one from the Crystallography Open Database", "before_relaxation": {"space_group": "I4/mmm", "cell": {"a": 3.88, "c": 7.978}, "sites": [["Ta", "2a", 0, 0, 0], ["Pd", "2b", 0, 0, 0.5], ["Pd", "4d", 0, 0.5, 0.25]]}}, "values": {"volume_Å3_per_atom": 14.98, "density_g_per_cm3": 13.86, "formation_energy_eV_per_atom": -0.5, "band_gap_eV": 0.0, "magnetic_order": "none"}, "measured": ["Measured at an unlisted temperature: a = 3.880 Å and c = 7.978 Å (Transactions of the Metallurgical Society of AIME 227, 1028, 1963; COD 1523443). The relaxed volume is 0.2% smaller."], "notes_on_the_results": {"notes": ["Relaxed TaPd₃: space group I4/mmm, 4 atoms in the primitive cell, 14.98 Å³ per atom, 13.86 g/cm³", "Neighbours: Ta has 12 Pd (4 at 2.74 and 8 at 2.78 Å) [cuboctahedron]. Pd1 has 4 Ta at 2.74 Å and 8 Pd at 2.78 Å [cuboctahedron]. Pd2 has 8 Pd (4 at 2.74 and 4 at 2.78 Å) and 4 Ta at 2.78 Å [cuboctahedron]. The shortest Ta–Ta distance is 3.88 Å.", "Formation energy: −0.500 eV per atom, from bcc Ta (space group Im-3m) and fcc Pd (space group Fm-3m, ferromagnetic in OFR2, unlike the real metal).", "Magnetism: no moments. No lower state came from starting with parallel spins.", "Band gap (OFR2): none, so it is a metal. The density of states at the Fermi level, averaged over about 0.1 eV, is 0.35 per eV per atom."]}, "run_times": {"this_calculation": ["VASP, OFR2 single point, 3 runs (4 atoms, light settings): from 77 s (400 k-points) to 2.3 min (400 k-points, spin-polarised) on 4 vCPUs (AMD EPYC), summing to 5.3 min.", "The learned potential PET-OMat, finite-difference Hessian to precondition DFT's relaxation, 2 runs (4 atoms): 12 s each on 4 vCPUs.", "VASP, OFR2 relaxation, 2 runs (4 atoms, 3 steps): 2.8 min (400 k-points) and 3.8 min (2,025 k-points) on 16 vCPUs (AMD EPYC).", "VASP, OFR2 single point with band energies (4 atoms, 800 k-points, bands at 199 k-points): 1.9 min on 16 vCPUs (AMD EPYC).", "Together these used 2.6 vCPU-hours."]}}